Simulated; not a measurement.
{"formula": "ZrRhIn5", "space_group": "P4/mmm", "property": "electric field gradients and quadrupole couplings", "method": {"name": "r²SCAN", "program": "dft", "known_error": "In our tests on 74 crystals, 83 quadrupole couplings of various elements lay typically 10% from the measured ones, and within 25% four times in five, though small ones can be far off."}, "notes": ["The gradients are for atoms at rest. Vzz is the tensor's principal value of largest size. A coupling is the size of eQVzz/h, for the isotope's tabulated quadrupole moment Q (Stone, IAEA, INDC(NDS)-0833, 2021). A site's number counts its element's sites in the structure's order.", "Spin–orbit coupling is left out, which can move the gradients at and beside In. In our tests it moved some heavy elements' by next to nothing, and Bi's in Bi₂Se₃ by over half."], "caution": "Some of these results are doubtful; see the notes after them.", "values": {"sites": {"Zr": {"Vzz_1e21_V_per_m2": -3.03, "asymmetry": 0.0, "isotope": "91Zr", "quadrupole_coupling_size_MHz": 12.9, "highest_NQR_line_MHz": 3.87}, "Rh": {"Vzz_1e21_V_per_m2": 0.51, "asymmetry": 0.0}, "In1": {"Vzz_1e21_V_per_m2": 7.7, "asymmetry": 0.0, "Vzz_axis": "along c", "isotope": "115In", "quadrupole_coupling_size_MHz": 144, "highest_NQR_line_MHz": 24.0}, "In2": {"Vzz_1e21_V_per_m2": 19.4, "asymmetry": 0.5, "Vzz_axis": "at right angles to c", "isotope": "115In", "quadrupole_coupling_size_MHz": 361, "highest_NQR_line_MHz": 59.0}}}, "structure": {"cell": {"a": 4.557, "c": 7.295}, "sites": [["Zr", "1a", 0, 0, 0], ["Rh", "1b", 0, 0, 0.5], ["In", "1c", 0.5, 0.5, 0], ["In", "4i", 0, 0.5, 0.2952]], "relaxed_in": "r²SCAN", "starting_structure": "a calculated one from the Alexandria database"}, "ground_state": {"method": "r²SCAN", "program": "dft", "energy_above_hull_meV_per_atom": 5, "magnetic_order": "none"}, "notes_on_the_results": {"notes": ["By Löwdin's projections, In1's p orbital along the axis of Vzz holds 0.66 electrons, and the two across it 0.77 each on average; In2's p orbital along the axis of Vzz holds 0.53 electrons, and the two across it 0.75 each on average. These counts move charge from anions to cations, so they compare only between sites with like neighbours, and to about 0.03 electron. In our tests such counts followed large changes of a gradient, but not always those of about 10%.", "At Zr and Rh, a coarser mesh of k-points may change the gradient by up to a quarter, or by 0.04 × 10²¹ V/m² where it is small."]}, "run_times": {"this_property": ["r²SCAN single point with electric field gradients (7 atoms, 2,592 k-points): 13 s on 16 vCPUs (AMD EPYC).", "r²SCAN single point with electric field gradients (7 atoms, 1,176 k-points): 20 s on 4 vCPUs (AMD EPYC).", "r²SCAN single point (7 atoms, 576 k-points): 18 s on 4 vCPUs (AMD EPYC).", "Together these used 6.0 vCPU-minutes."]}}